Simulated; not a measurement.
{"conductor": "Ir (fcc)", "boundary": "Σ11 (113)[1-10] symmetric tilt boundary", "disorientation_deg": 50.5, "guest": "H", "series": ["The resistance that guests add to the Σ11 (113)[1-10] symmetric tilt boundary of Ir (fcc)", "The resistance that H adds to conductors' grain boundaries"], "method": "Landauer transmission at zero bias between two semi-infinite perfect crystals, from plane-wave PAW DFT in our DFT code, in r²SCAN, PBEsol, LAK (the meta-GGA of Lebeda, Aschebrock and Kümmel) and PBEsol+SOC (with spin–orbit coupling), all on one structure. The junction's potential comes from a slab of 44 atoms, with about 15 Å or more of each crystal, k-points that span 38 Å or more, a Gaussian smearing of 0.1 eV and no search for lower electronic states. Each crystal's potential comes from a bulk run of its own. The plane waves fade out smoothly around 570 eV in r²SCAN, 480 eV in PBEsol, 570 eV in LAK and 480 eV in PBEsol+SOC. The conductance per area, G, is averaged over the electrons' energies at 300 K, with the atoms at rest, and is summed over 1,449 inequivalent k-points in r²SCAN, which the program refined. With G₁ and G₂ the perfect crystals' ballistic conductances, the specific resistance is 1/G − (1/G₁ + 1/G₂)/2, a formula that takes the arriving electrons' directions to be randomised. 1 fΩ m² is 10⁻¹⁵ Ω m². Those sizes and methods are of the cell with 8.16 guests per nm². The clean boundary has the same cutoffs, in its own repeat.", "structure_found_by": "The clean boundary is flat, ordered and at 0 K. 2,755 trials on interatomic potentials, ranked by the learned potential PET-MAD, proposed its forms. r²SCAN relaxed the best in a periodic bicrystal, whose boundaries are about 13 Å apart, and this is the lowest that ended soundly, or the simplest that ties with it. It was then set between two perfect crystals at r²SCAN's lattice, which were held at the offset of that bicrystal's grains, and r²SCAN relaxed the 20 Å between them again, in a slab with about 7 Å or more of each. At 1.17 guests per nm², a learned potential proposed the guest's sites, r²SCAN relaxed 7 of them, and the lowest sound one was taken. Each denser cell starts from that site in a smaller repeat, with no new search, so it needn't be the lowest form at its coverage, and whether it would form wasn't calculated. Every cell was relaxed as a bicrystal with guests at one of its two boundaries, whose grains could part and slide, and then between perfect crystals as the clean one was. The guests are an ordered array, and not a random one. The dilute guest had no moment over 0.1 μB, so no cell has spin.", "tests": "On 15 ordered grain boundaries in 11 conductors, 25 Å of each crystal in the slab changed the resistance by at most 0.5%. Relaxing a region about 10 Å thicker around each of those boundaries changed its resistance by at most 2%. As a second code, SIESTA with TBtrans repeated 200 of our smaller ordered boundaries in PBEsol, on the same structures and by the same formula. Of those, 95 had a guest, and 183 were drawn at random. It gave no result on 2 more. Our DFT code's whole resistance differed from SIESTA's by a median 1.3%, and by at most 20%. In seven null tests, in which the guest was the host's own atom in a shaken supercell, the resistance came within 1.5% of the clean boundary's, and our margin for a real change is twice that. Without the refined run, what the guests add in the main method moved by a median 0.2% of the clean boundary's resistance, and by at most 3%, in 51 cells of 19 cases. A null test at copper's coherent twin was then 3.6% off, so without that run the margin is 7% at a boundary that reflects under a tenth.", "lab_check": "We found no usable measurement of what a known amount of an impurity adds to a boundary's resistance. On elemental metals' clean boundaries this method missed its lab check, as in earlier studies, since real polycrystals resisted up to several times as much.", "the_dilute_site": {"about": "In r²SCAN, PBEsol and RPBE, on r²SCAN's structures, scaled to each method's lattice, at a fixed length and at 0 K. A negative energy favours the boundary over the guest's lowest site in the bulk. In 20 tests, twice the area moved such an energy by about 0.04 eV on average (3 to 6% of the mean size), and by 0.2 eV at most. The lab check above isn't of these energies.", "sort": "an added atom", "distance_from_the_boundary's_plane_A": 0.0, "segregation_energy_eV": {"r²SCAN": -0.43, "PBEsol": -0.38, "RPBE": -0.39}}, "by_coverage": [{"guests_per_nm2": 1.17, "guests'_spacing_along_their_rows_and_between_those_A": [9.0, 9.5], "doubts": ["Some of these results are doubtful; see the notes after them."], "results": {"r²SCAN": {"specific_resistance_fOhm_m2": 0.288, "conductance_per_fOhm_m2": 1.284, "perfect_crystal's_ballistic_conductance_per_fOhm_m2": 2.04, "percent_of_channels_reflected": 37.0, "program's_estimate_of_the_k_sum's_error_in_the_conductance_percent": 0.8}, "PBEsol": {"specific_resistance_fOhm_m2": 0.283, "conductance_per_fOhm_m2": 1.299, "perfect_crystal's_ballistic_conductance_per_fOhm_m2": 2.05, "percent_of_channels_reflected": 36.7, "program's_estimate_of_the_k_sum's_error_in_the_conductance_percent": 0.8}, "LAK": {"specific_resistance_fOhm_m2": 0.301, "conductance_per_fOhm_m2": 1.25, "perfect_crystal's_ballistic_conductance_per_fOhm_m2": 2.0, "percent_of_channels_reflected": 37.6, "program's_estimate_of_the_k_sum's_error_in_the_conductance_percent": 0.8}, "PBEsol+SOC": {"specific_resistance_fOhm_m2": 0.334, "conductance_per_fOhm_m2": 1.176, "perfect_crystal's_ballistic_conductance_per_fOhm_m2": 1.94, "percent_of_channels_reflected": 39.3, "program's_estimate_of_the_k_sum's_error_in_the_conductance_percent": 0.9}}, "clean_boundary's_specific_resistance_fOhm_m2": {"r²SCAN": 0.284, "PBEsol": 0.279, "LAK": 0.298, "PBEsol+SOC": 0.328}, "added_resistance_fOhm_m2": {"r²SCAN": 0.003, "PBEsol": 0.004, "LAK": 0.003, "PBEsol+SOC": 0.006}, "added_as_percent_of_the_clean": {"r²SCAN": 1, "PBEsol": 1, "LAK": 1, "PBEsol+SOC": 2}, "agreement": "The change is within our margin of 3% in every method.", "in_r²SCAN": {"guest's_neighbours_within_1.25_times_its_shortest_bonds_A": {"Ir": [1.76, 1.79, 1.79]}, "widening_over_the_clean_boundary_A": 0.02, "grains'_slide_from_the_start_A": 0.0, "largest_change_in_a_distance_under_3.5_A_from_the_start_A": 0.01, "guest's_Bader_charge_e": -0.08}, "notes_on_the_results": {"doubts": ["In r²SCAN and PBEsol and LAK and PBEsol+SOC this cell or the clean one lacks the second, refined self-consistent run, so their difference is less sure."]}}, {"guests_per_nm2": 2.72, "guests'_spacing_along_their_rows_and_between_those_A": [6.1, 6.0], "doubts": ["Some of these results are doubtful; see the notes after them."], "results": {"r²SCAN": {"specific_resistance_fOhm_m2": 0.289, "conductance_per_fOhm_m2": 1.282, "perfect_crystal's_ballistic_conductance_per_fOhm_m2": 2.04, "percent_of_channels_reflected": 37.1, "program's_estimate_of_the_k_sum's_error_in_the_conductance_percent": 0.8}, "PBEsol": {"specific_resistance_fOhm_m2": 0.284, "conductance_per_fOhm_m2": 1.296, "perfect_crystal's_ballistic_conductance_per_fOhm_m2": 2.05, "percent_of_channels_reflected": 36.8, "program's_estimate_of_the_k_sum's_error_in_the_conductance_percent": 0.8}, "LAK": {"specific_resistance_fOhm_m2": 0.304, "conductance_per_fOhm_m2": 1.247, "perfect_crystal's_ballistic_conductance_per_fOhm_m2": 2.01, "percent_of_channels_reflected": 37.9, "program's_estimate_of_the_k_sum's_error_in_the_conductance_percent": 0.8}, "PBEsol+SOC": {"specific_resistance_fOhm_m2": 0.336, "conductance_per_fOhm_m2": 1.173, "perfect_crystal's_ballistic_conductance_per_fOhm_m2": 1.94, "percent_of_channels_reflected": 39.4, "program's_estimate_of_the_k_sum's_error_in_the_conductance_percent": 0.9}}, "clean_boundary's_specific_resistance_fOhm_m2": {"r²SCAN": 0.284, "PBEsol": 0.279, "LAK": 0.298, "PBEsol+SOC": 0.328}, "added_resistance_fOhm_m2": {"r²SCAN": 0.005, "PBEsol": 0.005, "LAK": 0.005, "PBEsol+SOC": 0.008}, "added_as_percent_of_the_clean": {"r²SCAN": 2, "PBEsol": 2, "LAK": 2, "PBEsol+SOC": 2}, "agreement": "The change is within our margin of 3% in every method.", "in_r²SCAN": {"guest's_neighbours_within_1.25_times_its_shortest_bonds_A": {"Ir": [1.76, 1.79, 1.79]}, "widening_over_the_clean_boundary_A": 0.05, "grains'_slide_from_the_start_A": 0.0, "largest_change_in_a_distance_under_3.5_A_from_the_start_A": 0.14, "guest's_Bader_charge_e": -0.08}, "notes_on_the_results": {"doubts": ["In r²SCAN and PBEsol and LAK and PBEsol+SOC this cell or the clean one lacks the second, refined self-consistent run, so their difference is less sure."]}}, {"guests_per_nm2": 8.16, "guests'_spacing_along_their_rows_and_between_those_A": [2.7, 4.5], "doubts": ["Some of these results are doubtful; see the notes after them."], "results": {"r²SCAN": {"specific_resistance_fOhm_m2": 0.309, "conductance_per_fOhm_m2": 1.251, "perfect_crystal's_ballistic_conductance_per_fOhm_m2": 2.04, "percent_of_channels_reflected": 38.6, "program's_estimate_of_the_k_sum's_error_in_the_conductance_percent": 0.7}, "PBEsol": {"specific_resistance_fOhm_m2": 0.304, "conductance_per_fOhm_m2": 1.263, "perfect_crystal's_ballistic_conductance_per_fOhm_m2": 2.05, "percent_of_channels_reflected": 38.4, "program's_estimate_of_the_k_sum's_error_in_the_conductance_percent": 0.7}, "LAK": {"specific_resistance_fOhm_m2": 0.322, "conductance_per_fOhm_m2": 1.219, "perfect_crystal's_ballistic_conductance_per_fOhm_m2": 2.0, "percent_of_channels_reflected": 39.2, "program's_estimate_of_the_k_sum's_error_in_the_conductance_percent": 0.6}, "PBEsol+SOC": {"specific_resistance_fOhm_m2": 0.357, "conductance_per_fOhm_m2": 1.146, "perfect_crystal's_ballistic_conductance_per_fOhm_m2": 1.94, "percent_of_channels_reflected": 40.9, "program's_estimate_of_the_k_sum's_error_in_the_conductance_percent": 0.7}}, "clean_boundary's_specific_resistance_fOhm_m2": {"r²SCAN": 0.284, "PBEsol": 0.279, "LAK": 0.298, "PBEsol+SOC": 0.328}, "added_resistance_fOhm_m2": {"r²SCAN": 0.024, "PBEsol": 0.025, "LAK": 0.023, "PBEsol+SOC": 0.029}, "added_as_percent_of_the_clean": {"r²SCAN": 9, "PBEsol": 9, "LAK": 8, "PBEsol+SOC": 9}, "agreement": "All 4 methods with a value have it raise the resistance, by 8% to 9%.", "in_r²SCAN": {"guest's_neighbours_within_1.25_times_its_shortest_bonds_A": {"Ir": [1.74, 1.79, 1.79]}, "widening_over_the_clean_boundary_A": 0.17, "grains'_slide_from_the_start_A": 0.0, "largest_change_in_a_distance_under_3.5_A_from_the_start_A": 0.12, "guest's_Bader_charge_e": -0.1}, "notes_on_the_results": {"doubts": ["In r²SCAN and PBEsol and LAK and PBEsol+SOC this cell or the clean one lacks the second, refined self-consistent run, so their difference is less sure."]}}], "the_boundary": {"about": "In r²SCAN, for the clean boundary in the periodic bicrystal. A bond joins atoms within 3.28 Å. An atom is disturbed if its neighbours lie, as a root mean square, over a tenth of the shortest bond from their places in either grain.", "lattice_constants_A": [3.845, 3.845, 3.845], "energy_J_m2": 0.605, "excess_volume_A3_per_A2": 0.13, "repeat's_area_A2": 12.3, "the_boundary's_plane_is": "a mirror", "disturbed_atoms_per_nm2": 24.5, "net_bonds_missing_per_nm2": 8.2, "shortest_distances_A": {"bicrystal": {"Ir–Ir": 2.58}, "bulk": {"Ir–Ir": 2.72}}}, "structure_at_8.16_guests_per_nm2": {"guest's_place_among_the_atoms_between_counted_from_0": 9, "repeat_in_the_plane_A": [[2.7188, 0.0, 0.0], [1.3594, 4.5086, 0.0]], "lower_crystal": {"fills_the_heights_below_A": 2.964, "vectors_A": [[-2.7188, 0.0, 0.0], [1.3594, -4.5086, 0.0], [1.3594, -2.0494, 1.1593]], "atoms_A": [["Ir", 2.042, 1.026, 5.862]]}, "atoms_between_A": [["Ir", 0.68, 0.617, 3.553], ["Ir", 3.4, 3.081, 4.705], ["Ir", 2.04, 1.034, 5.872], ["Ir", 2.036, 3.489, 7.024], ["Ir", 0.681, 1.443, 8.192], ["Ir", 3.402, 3.904, 9.321], ["Ir", 2.041, 1.856, 10.527], ["Ir", 2.046, 4.284, 11.585], ["Ir", 3.412, 2.401, 12.968], ["H", 1.264, 0.759, 12.968], ["Ir", 2.047, 4.284, 14.35], ["Ir", 2.041, 1.856, 15.408], ["Ir", 3.402, 3.905, 16.615], ["Ir", 0.681, 1.443, 17.744], ["Ir", 2.037, 3.49, 18.911], ["Ir", 2.04, 1.034, 20.063], ["Ir", 3.401, 3.081, 21.231], ["Ir", 0.681, 0.617, 22.382]], "upper_crystal": {"fills_the_heights_above_A": 22.972, "vectors_A": [[2.7188, 0.0, 0.0], [-1.3594, 4.5086, 0.0], [-1.3594, 2.0494, 1.1593]], "atoms_A": [["Ir", 2.042, 3.486, 18.914]]}}, "run_times": ["r²SCAN relaxation between two leads, in our DFT code, 2 runs (29 to 30 atoms): 38 to 98 s each on 16 vCPUs (AMD EPYC).", "r²SCAN relaxation of a bicrystal and its third vector, in our DFT code, 2 runs (154 to 155 atoms): 13 to 16 s each on one H200.", "r²SCAN relaxation between two leads, in our DFT code, 2 runs (88 to 204 atoms): 15 to 56 s each on one H200.", "r²SCAN transmission in our DFT code (302 atoms): 506 s on one H100.", "PBEsol transmission in our DFT code (302 atoms): 435 s on one H100.", "LAK transmission in our DFT code (302 atoms): 502 s on one H100.", "transmission in our DFT code, with no result as it ran out of memory: 235 s on one H100.", "PBEsol+SOC transmission in our DFT code, in which at least one calculation stopped for want of memory: 5 s on 32 vCPUs (Intel Xeon).", "PBEsol+SOC transmission in our DFT code, 2 runs (130 to 302 atoms): 581 to 5,979 s each on one H100.", "r²SCAN transmission in our DFT code, 2 runs (43 to 44 atoms): 221 to 674 s each on 16 vCPUs (AMD EPYC).", "PBEsol transmission in our DFT code, 2 runs (43 to 44 atoms): 453 to 683 s each on 16 vCPUs (AMD EPYC, Intel Xeon).", "LAK transmission in our DFT code, 2 runs (43 to 44 atoms): 226 to 714 s each on 16 vCPUs (AMD EPYC).", "PBEsol+SOC transmission in our DFT code, 2 runs (43 to 44 atoms): 1,232 to 1,510 s each on 32 vCPUs (AMD EPYC, Intel Xeon).", "r²SCAN relaxation of a bicrystal and its third vector, in our DFT code, 4 runs (22 to 67 atoms): 23 to 137 s each on 16 vCPUs (AMD EPYC).", "r²SCAN transmission in our DFT code (130 atoms): 4,839 s on 32 vCPUs (Intel Xeon).", "PBEsol transmission in our DFT code (130 atoms): 2,512 s on 32 vCPUs (Intel Xeon).", "LAK transmission in our DFT code (130 atoms): 3,047 s on 32 vCPUs (Intel Xeon)."]}